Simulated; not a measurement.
{"formula": "CsRbMgPb", "space_group": "P2_1/m", "property": "Bader charges", "method": {"name": "r²SCAN, with Bader's analysis of the density", "program": "our DFT code", "known_error": "In our tests on over 100 crystals, our DFT code's and VASP's mean charges of an element differed by 0.01 e in the median, and by about 0.3 e at most, in perchlorates, where our DFT code's match a calculation with all the electrons."}, "notes": ["A Bader charge is not an oxidation state: in a salt it's usually smaller, and in an alloy it also counts how the atoms share the space.", "Our own script averages the atoms' charges, and gives any maximum of the density on a bond between two like atoms of a non-metal or metalloid to those atoms.", "The values leave out spin–orbit coupling.", "The remaining notes are on the crystal's structure and ground state.", "The ground state's two gaps alone don't show whether spin–orbit coupling has inverted the bands.", "Without spin–orbit coupling, the gap in r²SCAN of a compound of Pb, Bi or Po can be far wider than the real one, as it is in PbTe and Bi₂Te₃."], "values": {"mean_charges_e": {"Cs": 0.64, "Rb": 0.7, "Mg": 0.99, "Pb": -2.32}, "mean_basin_volumes_Å3": {"Cs": 46.9, "Rb": 35.8, "Mg": 22.3, "Pb": 81.3}}, "structure": {"cell": {"a": 7.33, "b": 6.837, "c": 7.726, "beta": 105.79}, "sites": [["Cs", "2e", 0.4561, 0.25, 0.808], ["Rb", "2e", 0.8034, 0.25, 0.4794], ["Mg", "2a", 0, 0, 0], ["Pb", "2e", 0.2335, 0.25, 0.2603]], "relaxed_in": "r²SCAN", "starting_structure": "a calculated one from the Open Quantum Materials Database"}, "ground_state": {"method": "r²SCAN", "program": "our DFT code", "energy_above_hull_meV_per_atom": 1, "magnetic_order": "none"}, "run_times": {"this_property": ["Our DFT code, r²SCAN single point with Bader charges (8 atoms, 120 k-points): 41 s on 4 vCPUs (Intel Xeon)."]}}